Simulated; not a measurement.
{"formula": "Sc2Zn", "space_group": "Cmcm", "property": "optical response and colour of a metal", "method": {"name": "r²SCAN", "program": "dft", "known_error": "In our tests on 21 metals, its reflectance near 633 nm missed the measured one by 4 percentage points in the median, but by 19 to 28 in copper, TiN and AuAl₂, and in an earlier test by 38 in VN."}, "notes": ["The spectrum is that of independent particles, without local fields or spin–orbit coupling. The free electrons' damping isn't calculated, but taken as 0.1 eV. The transitions between bands are smeared by 0.1 eV, and their lifetimes, which would smooth peaks and dips, are left out.", "A reflectance is a flat surface's at normal incidence, and the colour is that of its mirror reflection in daylight. They and ε are means over polarisations. The film is free-standing and has that mean ε, and the sunlight is AM1.5G. The sphere is far smaller than the wavelength, and a value for a range is a mean over photon energy. The dip is the lowest clear local minimum from 390 to 750 nm, and its place is only rough.", "The lowest plasmon is taken as the first energy at which ε₁ rises through zero with an ε₂ under 2, or under 5 if that zero is sharp. The strongest peak of energy loss can lie far higher. Over 8 eV ε₁ often grazes zero, so the plasmon can be many eV wide, and another zero could have counted. Its energy hasn't been tested against measurement."], "caution": "The crystal's structure or ground state is in some doubt; see the notes after the results.", "structure": {"cell": {"a": 3.386, "b": 15.118, "c": 4.799}, "sites": [["Sc", "4c", 0, 0.0813, 0.25], ["Sc", "4c", 0, 0.776, 0.25], ["Zn", "4c", 0, 0.4258, 0.25]], "relaxed_in": "r²SCAN", "starting_structure": "a calculated one, made by putting other elements into a structure from the Materials Project or the Crystallography Open Database and relaxing it with the learned potential PET-OMat"}, "values": {"unscreened_plasma_energy_of_free_electrons_eV": 3.0, "least_unscreened_plasma_energy_over_polarisations_eV": 2.66, "polarisation_of_plasmon_and_onset": "along a", "lowest_plasmon_eV": 13.21, "interband_onset_eV": null, "reflectance_percent": {"450 nm": 52, "550 nm": 48, "633 nm": 52, "650 nm": 52}, "permittivity_at_633_nm": {"ε1": -0.73, "ε2": 17}, "dip_in_reflectance": {"wavelength_nm": 550, "reflectance_percent": 48}, "interband_ε2": {"0.5 eV": 62, "0.75 eV": 32, "1 eV": 28, "1.25 eV": 25, "1.5 eV": 17, "2 eV": 16, "3 eV": 10, "5 eV": 6.3}, "plasmonic_quality_−ε1/ε2_at_633_nm": 0.04, "colour_CIELAB": {"L*": 76, "a*": 1, "b*": -2, "C*": 2}, "sunlight_absorbed_by_an_opaque_piece_percent": 45, "daylight_through_a_10_nm_film_percent": 28, "width_of_hyperbolic_range_eV": 0.0, "absorption_of_a_small_sphere_in_water_um2_per_um3": {"400 to 700 nm": 19, "700 to 1350 nm": 6.7}, "mean_interband_ε2_from_800_to_2500_nm": 30}, "ground_state": {"method": "r²SCAN", "program": "dft", "energy_above_hull_meV_per_atom": 44, "magnetic_order": "none"}, "notes_on_the_results": {"notes": ["The free electrons' plasma energy is 3.00 eV (3.5 along a, 2.7 along b and 2.8 along c). The plasmon is given for light polarised along a, where the crystal conducts best. That polarisation's ε₁ first rises through zero at 0.98 eV, but with an ε₂ of 20 that is too damped to count as a plasmon. The lowest zero that is sharp, or has little loss, is the plasmon at 13.21 eV. By axis, the lowest plasmons are: none under 8 eV (a zero at 0.98 eV is too damped) along a, none under 8 eV (a zero at 2.10 eV is too damped) along b and 5.42 eV (a zero at 0.98 eV is too damped) along c.", "Up to 8 eV, the mean ε₂ of the transitions between bands has a local peak of 8.3 at 6.1 eV. For light polarised along a, the ε₂ of the transitions between bands is already over 1 at 0.3 eV, the lowest energy that is looked at, so no onset is given. A clear window, in which it stays under 1 just above the plasmon, is looked for only where the plasmon lies under 5 eV.", "At 633 nm, by axis, ε is −3.1 + 19i along a, −1.0 + 13i along b and 1.9 + 18i along c. Depending on the polarisation, it reflects 56% along a, 48% along b and 51% along c, a contrast of 8 points.", "The absorption of a small sphere of it in water has no strong, clear peak between 0.5 and 5 eV, but rises to 62 μm² per μm³ by 5 eV. The sphere's plasmon needs ε₁ near −3.5 and a small ε₂.", "From 0.98 eV to 2.59 eV, ε₁ is negative for one polarisation and positive for another, and that is the widest of several such stretches. But to count as hyperbolic it has to be larger in size than ε₂ in both, and no such range is 0.05 eV wide. Within that stretch it comes nearest at 1.60 eV, where ε is 6.0 + 19i along a, −4.4 + 14i along b and 1.8 + 17i along c.", "The remaining notes are on the crystal's structure and ground state.", "The crystal lies 44 meV per atom above another structure of this formula, one from OQMD in space group Pnma."]}, "run_times": {"this_property": ["r²SCAN single point with independent-particle optics (6 atoms, 560 k-points, 280-point k-mesh for the optics, 91 bands, k·p interpolation between the k-points): 51 s on 4 vCPUs (AMD EPYC)."]}}